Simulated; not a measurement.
{"material": "ScIr on O-terminated diamond(001)", "family": "contacts to diamond", "design": {"semiconductor": "diamond", "face": "(001)", "contact": "ScIr", "termination": "O"}, "name": "ScIr on O-terminated diamond(001)", "semiconductor": "diamond", "semiconductor_face": "(001)", "contact": "ScIr", "contact_structure": "relaxed from COD 1537629", "contact_space_group": "Pm-3m", "spin": "none, so any magnetic order is left out", "terminating_element": "O", "segregated_element": null, "method": "Periodic cells of alternating semiconductor and contact, each with two interfaces and its own orientation of the contact, which takes the strain. The learned potential PET-MAD chose each cell's endings and arrangement. Our DFT code then relaxed all but the semiconductor's middle in r²SCAN (PAW, 480 eV). A barrier joins r²SCAN's Fermi level to the bulk's HSE06 band edges through the electrostatic potential in that middle, with spin–orbit coupling in the valence edge. It and the interface energy are means of the cell's two interfaces. The interface energy is against the bulk semiconductor and the strained contact, whose strain energy is the learned potential's, at the chemical potentials given, which are in the middle of any range that is left free, and against the pure element for any added atoms. That with no reservoir has each cell at the potentials that favour it least, of those that the two crystals allow. A relaxation has settled once its forces are under 0.12 eV/Å and the next step promises under 0.03 eV, or once they are under 0.35 eV/Å and two steps have gained under 0.03 eV.", "check_against_measurements": {"summary": "This method failed its comparison with measurements on such contacts. Against published hole barriers of 38 contacts on bare or terminated diamond, it was 0.62 eV off (root mean square), and 0.31 eV too high on average. The difference between two contacts or terminations was 0.66 eV off, which ties with the 0.67 eV of predicting none. Compounds and interface energies are unchecked. That comparison came before terminated faces were made to keep their order, and a rerun of most of those cases was no better. The calculated gap is 5.30 eV, against a measured 5.47 (as quoted by Baumann and Nemanich, Journal of Applied Physics 83, 2072, 1998). So these values are this method's, and aren't known to be a real contact's.", "properties": {}}, "notes": ["with one cell, the barrier is that of the arrangement found, and another search could give a different one", "the interface energy includes the added atoms' binding, against their own gas or crystal, so it can be negative", "every interface is clean and at 0 K; the search lets the outer 3 to 4 Å of each crystal mix, which for a reactive metal can take up most or all of the contact, as that may be only 11 Å thick", "the search is short and can miss the lowest arrangement, and the barriers have no image lowering or band bending", "the k-mesh is shifted to leave out the zone's centre, so states at a band's very edge aren't sampled; a negative barrier means that the Fermi level lies in the band, and its size is rough", "VASP supplied the band edges' small steps from the k-mesh to the true extrema, and the spin–orbit shift", "each face has one terminating atom for each of its outer atoms, and the search favoured arrangements that keep that layer on it under the contact"], "electron_barrier_eV": 4.35, "hole_barrier_eV": 0.94, "hse06_band_gap_eV": 5.3, "interface_energy_J_per_m2": -5.49, "interface_energy_with_no_reservoir_J_per_m2": -4.58, "values_are": "means over the cells", "cells_without_a_result": 0, "barrier_standard_error_eV": 0.52, "barrier_standard_error_is": "from the 0.52 eV by which such a contact's cells usually scatter", "chemical_potentials_against_the_elements_eV": {"C": 0.0, "Sc": -1.14, "Ir": -1.14}, "cells": [{"contact_face": "(100)", "contact_strains_percent": [-0.9, -0.9], "area_angstrom2": 50.7, "formula": "C160Ir20O16Sc25", "electron_barrier_eV": 4.35, "hole_barrier_eV": 0.94, "interface_energy_J_per_m2": -5.49, "k_mesh": [4, 4, 1], "largest_force_eV_per_angstrom": 0.317, "relaxation_settled": true, "thickest_mixed_layer_angstrom": 0.0, "contact_atoms": 45, "contact_atoms_over_3.6_angstrom_from_the_semiconductors": 35, "structure_from_the_learned_potential": {"lattice_angstrom": [[5.035, 5.035, 0.0], [-5.035, 5.035, 0.0], [3.278, 1.01, 35.554]], "species": ["Sc", "Sc", "Sc", "Sc", "Sc", "Ir", "Ir", "Ir", "Ir", "Ir", "Sc", "Sc", "Sc", "Sc", "Sc", "O", "O", "O", "O", "O", "O", "O", "O", "C", "C", "C", "C", "C", "C", "C", "C", "C", "C", "C", "C", "C", "C", "C", "C", "C", "C", "C", "C", "C", "C", "C", "C", "C", "C", "C", "C", "C", "C", "C", "C", "C", "C", "C", "C", "C", "C", "C", "C", "C", "C", "C", "C", "C", "C", "C", "C", "C", "C", "C", "C", "C", "C", "C", "C", "C", "C", "C", "C", "C", "C", "C", "C", "C", "C", "C", "C", "C", "C", "C", "C", "C", "C", "C", "C", "C", "C", "C", "C", "C", "C", "C", "C", "C", "C", "C", "C", "C", "C", "C", "C", "C", "C", "C", "C", "C", "C", "C", "C", "C", "C", "C", "C", "C", "C", "C", "C", "C", "C", "C", "C", "C", "C", "C", "C", "C", "C", "C", "C", "C", "C", "C", "C", "C", "C", "C", "C", "C", "C", "C", "C", "C", "C", "C", "C", "C", "C", "C", "C", "C", "C", "C", "C", "C", "C", "C", "C", "C", "C", "C", "C", "C", "C", "C", "C", "C", "C", "C", "C", "O", "O", "O", "O", "O", "O", "O", "O", "Sc", "Sc", "Sc", "Sc", "Sc", "Ir", "Ir", "Ir", "Ir", "Ir", "Sc", "Sc", "Sc", "Sc", "Sc", "Ir", "Ir", "Ir", "Ir", "Ir", "Sc", "Sc", "Sc", "Sc", "Sc", "Ir", "Ir", "Ir", "Ir", "Ir"], "cartesian_positions_angstrom": [[0.277, 0.768, -13.14], [2.243, 6.788, -13.139], [1.261, 3.779, -13.127], [-1.758, 4.768, -13.123], [-0.756, 7.824, -13.122], [0.2, 5.758, -11.572], [-2.714, 6.835, -11.572], [-0.76, 2.728, -11.575], [3.283, 4.832, -11.573], [-3.775, 3.78, -11.57], [0.546, 0.85, -9.759], [1.977, 6.704, -9.757], [1.262, 3.774, -9.616], [-1.599, 4.393, -9.603], [-0.91, 8.212, -9.591], [0.187, 2.412, -8.448], [2.34, 5.136, -8.447], [0.329, 7.356, -8.423], [-2.835, 5.234, -8.426], [-0.108, 4.903, -8.337], [2.635, 2.637, -8.342], [4.806, 4.854, -8.266], [-2.275, 2.696, -8.267], [2.056, 5.057, -7.1], [0.474, 2.493, -7.102], [-3.04, 5.07, -7.09], [0.53, 7.522, -7.084], [0.394, 5.007, -7.057], [2.135, 2.542, -7.062], [2.176, 7.603, -7.026], [-4.684, 4.99, -7.025], [-2.611, 6.303, -6.253], [0.086, 3.761, -6.245], [0.072, 1.252, -6.249], [2.449, 6.303, -6.252], [2.434, 3.784, -6.244], [0.09, 6.285, -6.256], [-2.604, 3.806, -6.227], [0.086, 8.788, -6.226], [-1.26, 6.297, -5.434], [3.777, 6.292, -5.427], [-1.257, 3.784, -5.417], [3.777, 3.77, -5.414], [1.253, 1.264, -5.272], [1.26, 3.779, -5.267], [1.265, 6.291, -5.281], [-3.776, 3.777, -5.256], [-1.255, 5.043, -4.498], [-1.262, 2.514, -4.495], [-1.266, 7.549, -4.494], [3.784, 5.04, -4.493], [1.259, 5.041, -4.415], [1.258, 2.518, -4.41], [1.261, 7.548, -4.411], [-3.779, 5.039, -4.409], [0.0, 0.0, -3.561], [0.0, 2.518, -3.561], [-2.518, 2.518, -3.561], [-2.518, 5.036, -3.561], [2.518, 2.518, -3.561], [2.518, 5.036, -3.561], [0.0, 5.036, -3.561], [0.0, 7.553, -3.561], [0.0, 1.259, -2.67], [0.0, 3.777, -2.67], [-2.518, 3.777, -2.67], [-2.518, 6.294, -2.67], [2.518, 3.777, -2.67], [2.518, 6.294, -2.67], [0.0, 6.294, -2.67], [0.0, 8.812, -2.67], [-3.777, 3.777, -1.78], [1.259, 1.259, -1.78], [-1.259, 1.259, -1.78], [-1.259, 3.777, -1.78], [-1.259, 6.294, -1.78], [3.777, 3.777, -1.78], [1.259, 3.777, -1.78], [1.259, 6.294, -1.78], [-3.777, 5.036, -0.89], [1.259, 2.518, -0.89], [-1.259, 2.518, -0.89], [-1.259, 5.036, -0.89], [-1.259, 7.553, -0.89], [3.777, 5.036, -0.89], [1.259, 5.036, -0.89], [1.259, 7.553, -0.89], [-2.518, 2.518, 0.0], [-2.518, 5.036, 0.0], [0.0, 0.0, 0.0], [0.0, 2.518, 0.0], [0.0, 5.036, 0.0], [0.0, 7.553, 0.0], [2.518, 2.518, 0.0], [2.518, 5.036, 0.0], [-2.518, 3.777, 0.89], [-2.518, 6.294, 0.89], [0.0, 1.259, 0.89], [0.0, 3.777, 0.89], [0.0, 6.294, 0.89], [0.0, 8.812, 0.89], [2.518, 3.777, 0.89], [2.518, 6.294, 0.89], [-1.259, 1.259, 1.78], [-1.259, 3.777, 1.78], [-3.777, 3.777, 1.78], [1.259, 1.259, 1.78], [1.259, 3.777, 1.78], [1.259, 6.294, 1.78], [-1.259, 6.294, 1.78], [3.777, 3.777, 1.78], [-1.259, 2.518, 2.67], [-1.259, 5.036, 2.67], [-3.777, 5.036, 2.67], [1.259, 2.518, 2.67], [1.259, 5.036, 2.67], [1.259, 7.553, 2.67], [-1.259, 7.553, 2.67], [3.777, 5.036, 2.67], [0.0, 0.0, 3.561], [0.0, 2.518, 3.561], [-2.518, 2.518, 3.561], [-2.518, 5.036, 3.561], [2.518, 2.518, 3.561], [2.518, 5.036, 3.561], [0.0, 5.036, 3.561], [0.0, 7.553, 3.561], [-0.01, 3.777, 4.444], [-0.008, 1.258, 4.445], [-0.003, 6.295, 4.442], [0.007, 8.812, 4.444], [-2.518, 3.775, 4.452], [2.521, 3.778, 4.454], [-2.518, 6.293, 4.45], [2.522, 6.295, 4.453], [-1.251, 3.777, 5.346], [-1.248, 6.292, 5.336], [-1.249, 1.254, 5.345], [1.243, 1.259, 5.333], [-1.239, 8.812, 5.334], [1.246, 6.295, 5.332], [1.251, 8.808, 5.342], [1.241, 3.776, 5.33], [-1.25, 5.037, 6.23], [1.243, 5.035, 6.22], [-1.254, 7.551, 6.223], [3.796, 5.032, 6.228], [-3.786, 5.038, 6.225], [1.249, 2.518, 6.22], [-1.241, 2.513, 6.233], [1.239, 7.549, 6.231], [-2.519, 7.545, 7.074], [2.515, 5.045, 7.063], [2.514, 7.546, 7.069], [-2.519, 5.026, 7.078], [0.001, 5.025, 7.156], [-0.014, 7.547, 7.161], [-5.025, 5.03, 7.169], [0.005, 2.509, 7.167], [2.515, 3.779, 7.91], [-2.516, 6.283, 7.927], [2.509, 6.299, 7.933], [-2.525, 3.766, 7.93], [-0.012, 8.812, 8.087], [-0.002, 6.284, 8.081], [-0.01, 1.254, 8.097], [0.0, 3.764, 8.082], [3.682, 3.798, 8.892], [1.346, 3.746, 8.889], [3.676, 6.311, 8.921], [-3.687, 6.28, 8.909], [1.328, 6.288, 8.911], [-1.333, 6.302, 8.903], [-3.703, 3.761, 8.908], [-1.348, 3.802, 8.902], [-1.61, 7.597, 9.687], [1.608, 4.984, 9.683], [-3.387, 5.008, 9.718], [-1.65, 2.556, 9.715], [3.25, 5.067, 9.744], [1.784, 2.48, 9.746], [-1.727, 5.068, 9.767], [1.728, 7.528, 9.763], [-1.021, 7.738, 10.925], [1.024, 4.853, 10.926], [-3.894, 4.905, 10.998], [-1.142, 2.656, 10.992], [3.449, 5.23, 11.082], [1.588, 2.319, 11.087], [-1.446, 5.142, 11.114], [1.446, 7.446, 11.11], [0.345, 3.17, 12.254], [-0.348, 9.447, 12.271], [-2.521, 3.78, 12.272], [-1.794, 6.716, 12.417], [1.798, 5.886, 12.417], [2.521, 3.783, 14.23], [-0.492, 4.833, 14.232], [0.498, 7.771, 14.232], [-1.455, 1.801, 14.228], [-3.575, 5.764, 14.231], [0.505, 2.791, 15.783], [-2.513, 3.783, 15.787], [4.539, 4.772, 15.786], [-1.529, 6.793, 15.801], [1.538, 5.808, 15.801], [-3.529, 5.8, 17.488], [0.507, 7.808, 17.485], [-0.498, 4.794, 17.487], [-1.499, 1.767, 17.487], [2.521, 3.783, 17.48], [4.536, 4.788, 19.109], [-1.506, 6.803, 19.107], [-2.513, 3.783, 19.106], [1.515, 5.796, 19.109], [0.507, 2.774, 19.106], [-3.519, 5.801, 20.728], [0.518, 7.809, 20.724], [-0.499, 4.79, 20.734], [-1.514, 1.772, 20.726], [2.521, 3.779, 20.726]]}, "structure_relaxed_in_r2scan": {"lattice_angstrom": [[5.035, 5.035, 0.0], [-5.035, 5.035, 0.0], [3.268, 1.01, 35.498]], "species": ["Sc", "Sc", "Sc", "Sc", "Sc", "Ir", "Ir", "Ir", "Ir", "Ir", "Sc", "Sc", "Sc", "Sc", "Sc", "O", "O", "O", "O", "O", "O", "O", "O", "C", "C", "C", "C", "C", "C", "C", "C", "C", "C", "C", "C", "C", "C", "C", "C", "C", "C", "C", "C", "C", "C", "C", "C", "C", "C", "C", "C", "C", "C", "C", "C", "C", "C", "C", "C", "C", "C", "C", "C", "C", "C", "C", "C", "C", "C", "C", "C", "C", "C", "C", "C", "C", "C", "C", "C", "C", "C", "C", "C", "C", "C", "C", "C", "C", "C", "C", "C", "C", "C", "C", "C", "C", "C", "C", "C", "C", "C", "C", "C", "C", "C", "C", "C", "C", "C", "C", "C", "C", "C", "C", "C", "C", "C", "C", "C", "C", "C", "C", "C", "C", "C", "C", "C", "C", "C", "C", "C", "C", "C", "C", "C", "C", "C", "C", "C", "C", "C", "C", "C", "C", "C", "C", "C", "C", "C", "C", "C", "C", "C", "C", "C", "C", "C", "C", "C", "C", "C", "C", "C", "C", "C", "C", "C", "C", "C", "C", "C", "C", "C", "C", "C", "C", "C", "C", "C", "C", "C", "C", "C", "O", "O", "O", "O", "O", "O", "O", "O", "Sc", "Sc", "Sc", "Sc", "Sc", "Ir", "Ir", "Ir", "Ir", "Ir", "Sc", "Sc", "Sc", "Sc", "Sc", "Ir", "Ir", "Ir", "Ir", "Ir", "Sc", "Sc", "Sc", "Sc", "Sc", "Ir", "Ir", "Ir", "Ir", "Ir"], "cartesian_positions_angstrom": [[0.291, 0.767, -13.116], [2.242, 6.781, -13.117], [1.267, 3.777, -13.099], [-1.75, 4.758, -13.096], [-0.751, 7.83, -13.096], [0.182, 5.746, -11.541], [-2.685, 6.84, -11.544], [-0.76, 2.711, -11.54], [3.295, 4.841, -11.537], [-3.767, 3.775, -11.528], [0.588, 0.868, -9.757], [1.942, 6.684, -9.758], [1.265, 3.78, -9.601], [-1.595, 4.297, -9.514], [-0.91, 8.295, -9.513], [0.19, 2.425, -8.447], [2.344, 5.129, -8.45], [0.321, 7.358, -8.415], [-2.827, 5.228, -8.415], [-0.091, 4.916, -8.338], [2.622, 2.639, -8.341], [4.835, 4.86, -8.265], [-2.306, 2.695, -8.268], [2.05, 5.06, -7.094], [0.48, 2.495, -7.088], [-3.041, 5.066, -7.07], [0.532, 7.52, -7.069], [0.402, 5.013, -7.046], [2.13, 2.538, -7.05], [2.159, 7.594, -7.014], [-4.668, 4.993, -7.009], [-2.605, 6.3, -6.243], [0.08, 3.763, -6.243], [0.068, 1.256, -6.239], [2.449, 6.298, -6.242], [2.438, 3.792, -6.247], [0.09, 6.286, -6.242], [-2.598, 3.8, -6.221], [0.081, 8.785, -6.223], [-1.258, 6.294, -5.43], [3.775, 6.295, -5.427], [-1.255, 3.78, -5.421], [3.774, 3.774, -5.424], [1.256, 1.264, -5.258], [1.26, 3.78, -5.264], [1.265, 6.29, -5.257], [-3.777, 3.776, -5.244], [-1.254, 5.036, -4.498], [-1.263, 2.516, -4.495], [-1.264, 7.553, -4.5], [3.78, 5.037, -4.497], [1.259, 5.036, -4.406], [1.258, 2.523, -4.41], [1.261, 7.55, -4.402], [-3.779, 5.038, -4.403], [0.0, 0.0, -3.561], [0.0, 2.518, -3.561], [-2.518, 2.518, -3.561], [-2.518, 5.036, -3.561], [2.518, 2.518, -3.561], [2.518, 5.036, -3.561], [0.0, 5.036, -3.561], [0.0, 7.553, -3.561], [0.0, 1.259, -2.67], [0.0, 3.777, -2.67], [-2.518, 3.777, -2.67], [-2.518, 6.294, -2.67], [2.518, 3.777, -2.67], [2.518, 6.294, -2.67], [0.0, 6.294, -2.67], [0.0, 8.812, -2.67], [-3.777, 3.777, -1.78], [1.259, 1.259, -1.78], [-1.259, 1.259, -1.78], [-1.259, 3.777, -1.78], [-1.259, 6.294, -1.78], [3.777, 3.777, -1.78], [1.259, 3.777, -1.78], [1.259, 6.294, -1.78], [-3.777, 5.036, -0.89], [1.259, 2.518, -0.89], [-1.259, 2.518, -0.89], [-1.259, 5.036, -0.89], [-1.259, 7.553, -0.89], [3.777, 5.036, -0.89], [1.259, 5.036, -0.89], [1.259, 7.553, -0.89], [-2.518, 2.518, 0.0], [-2.518, 5.036, 0.0], [0.0, 0.0, 0.0], [0.0, 2.518, 0.0], [0.0, 5.036, 0.0], [0.0, 7.553, 0.0], [2.518, 2.518, 0.0], [2.518, 5.036, 0.0], [-2.518, 3.777, 0.89], [-2.518, 6.294, 0.89], [0.0, 1.259, 0.89], [0.0, 3.777, 0.89], [0.0, 6.294, 0.89], [0.0, 8.812, 0.89], [2.518, 3.777, 0.89], [2.518, 6.294, 0.89], [-1.259, 1.259, 1.78], [-1.259, 3.777, 1.78], [-3.777, 3.777, 1.78], [1.259, 1.259, 1.78], [1.259, 3.777, 1.78], [1.259, 6.294, 1.78], [-1.259, 6.294, 1.78], [3.777, 3.777, 1.78], [-1.259, 2.518, 2.67], [-1.259, 5.036, 2.67], [-3.777, 5.036, 2.67], [1.259, 2.518, 2.67], [1.259, 5.036, 2.67], [1.259, 7.553, 2.67], [-1.259, 7.553, 2.67], [3.777, 5.036, 2.67], [0.0, 0.0, 3.561], [0.0, 2.518, 3.561], [-2.518, 2.518, 3.561], [-2.518, 5.036, 3.561], [2.518, 2.518, 3.561], [2.518, 5.036, 3.561], [0.0, 5.036, 3.561], [0.0, 7.553, 3.561], [0.0, 3.776, 4.446], [-0.003, 1.26, 4.446], [-0.004, 6.295, 4.444], [-0.004, 8.812, 4.446], [-2.514, 3.777, 4.455], [2.52, 3.777, 4.458], [-2.519, 6.294, 4.455], [2.518, 6.295, 4.455], [-1.243, 3.772, 5.342], [-1.246, 6.292, 5.341], [-1.247, 1.255, 5.343], [1.243, 1.253, 5.339], [-1.244, 8.806, 5.345], [1.242, 6.297, 5.334], [1.244, 8.809, 5.335], [1.245, 3.778, 5.341], [-1.248, 5.03, 6.231], [1.248, 5.042, 6.224], [-1.246, 7.547, 6.23], [3.791, 5.032, 6.232], [-3.785, 5.031, 6.227], [1.244, 2.514, 6.227], [-1.246, 2.512, 6.23], [1.247, 7.554, 6.23], [-2.516, 7.543, 7.07], [2.514, 5.033, 7.067], [2.518, 7.551, 7.076], [-2.518, 5.03, 7.076], [0.006, 5.027, 7.167], [-0.003, 7.552, 7.17], [-5.025, 5.034, 7.169], [-0.007, 2.508, 7.174], [2.514, 3.772, 7.911], [-2.51, 6.283, 7.932], [2.51, 6.294, 7.925], [-2.522, 3.773, 7.932], [0.001, 8.817, 8.095], [-0.002, 6.289, 8.092], [0.001, 1.251, 8.105], [-0.007, 3.764, 8.096], [3.694, 3.804, 8.889], [1.337, 3.75, 8.891], [3.687, 6.303, 8.912], [-3.688, 6.283, 8.917], [1.323, 6.288, 8.909], [-1.323, 6.3, 8.916], [-3.699, 3.763, 8.918], [-1.343, 3.792, 8.915], [-1.622, 7.6, 9.684], [1.624, 4.992, 9.681], [-3.373, 5.012, 9.724], [-1.656, 2.54, 9.72], [3.251, 5.069, 9.743], [1.786, 2.483, 9.742], [-1.726, 5.06, 9.766], [1.732, 7.527, 9.761], [-1.05, 7.729, 10.94], [1.054, 4.859, 10.937], [-3.872, 4.916, 11.013], [-1.162, 2.634, 11.011], [3.465, 5.234, 11.088], [1.573, 2.32, 11.088], [-1.438, 5.129, 11.124], [1.44, 7.459, 11.119], [0.342, 3.259, 12.183], [-0.342, 9.334, 12.188], [-2.518, 3.774, 12.273], [-1.839, 6.687, 12.43], [1.841, 5.905, 12.429], [2.518, 3.78, 14.199], [-0.49, 4.843, 14.212], [0.491, 7.75, 14.209], [-1.433, 1.808, 14.212], [-3.6, 5.749, 14.216], [0.5, 2.797, 15.767], [-2.517, 3.777, 15.771], [4.536, 4.76, 15.768], [-1.54, 6.788, 15.788], [1.544, 5.81, 15.789], [-3.534, 5.797, 17.463], [0.504, 7.802, 17.463], [-0.501, 4.793, 17.464], [-1.497, 1.759, 17.464], [2.519, 3.78, 17.462], [4.534, 4.788, 19.087], [-1.509, 6.8, 19.085], [-2.516, 3.778, 19.083], [1.514, 5.796, 19.09], [0.504, 2.77, 19.08], [-3.521, 5.798, 20.707], [0.517, 7.804, 20.706], [-0.501, 4.786, 20.708], [-1.52, 1.771, 20.706], [2.519, 3.773, 20.706]]}}], "notes_on_the_results": {"notes": ["the search could add or remove atoms at the chemical potentials given, as if from a reservoir, and the interface energy includes what that gained; had the two crystals been their only source, with pure elements left over, the same cells would give −4.58 J/m², or less if those elements reacted in turn"]}, "run_times": ["structure search with the learned potential PET-MAD (221 atoms): 1,823 s on 16 vCPUs (AMD EPYC).", "r²SCAN relaxation in our DFT code (221 atoms): 627 s on 16 vCPUs (Intel Xeon).", "r²SCAN single point in our DFT code (221 atoms): 426 s on 16 vCPUs (AMD EPYC)."]}